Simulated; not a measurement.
{"formula": "Zn2MoO4(TeO3)", "space_group": "P2_1", "property": "relaxed structure and ground state", "method": {"name": "revPBE+D3", "program": "dft", "in_general": "The crystal is relaxed with density functional theory in a plane-wave PAW code, using revPBE+D3, with spin. That is revPBE, a GGA functional, with the D3(BJ) correction for dispersion forces. DFT starts from a learned potential's guess (PET-MAD or PET-OMat) where that lies near the starting structure, and from the starting structure too where the guess goes far. A few collinear magnetic orders are tried wherever a moment survives, and the relaxation keeps the starting symmetry unless such an order lowers it. All this is at 0 K, for perfectly ordered crystals, without zero-point energy, spin–orbit coupling or a Hubbard U."}, "caution": "Some of these results are doubtful; see the notes after them.", "values": {"volume_Å3_per_atom": 14.23, "density_g_per_cm3": 4.95, "formation_energy_eV_per_atom": -1.453, "band_gap_eV": 3.37, "least_direct_gap_eV": 3.43, "magnetic_order": "none"}, "structure": {"cell": {"a": 5.188, "b": 8.395, "c": 7.283, "beta": 99.33}, "sites": [["Zn", "2a", 0.0195, 0, 0.2609], ["Zn", "2a", 0.4508, 0.1824, 0.9879], ["Mo", "2a", 0.4251, 0.6729, 0.4852], ["Te", "2a", 0.0142, 0.8958, 0.8522], ["O", "2a", 0.1894, 0.3526, 0.9566], ["O", "2a", 0.2062, 0.7012, 0.8612], ["O", "2a", 0.233, 0.5159, 0.5528], ["O", "2a", 0.2372, 0.8491, 0.4516], ["O", "2a", 0.2572, 0.9907, 0.0489], ["O", "2a", 0.2842, 0.201, 0.345], ["O", "2a", 0.4927, 0.1137, 0.7325]], "relaxed_in": "revPBE+D3", "starting_structure": "a measured one from the Crystallography Open Database", "before_relaxation": {"space_group": "P2_1", "cell": {"a": 5.178, "b": 8.409, "c": 7.241, "beta": 99.35}, "sites": [["Zn", "2a", 0.022, 0, 0.2605], ["Zn", "2a", 0.4488, 0.1796, 0.9894], ["Mo", "2a", 0.4222, 0.6718, 0.4842], ["Te", "2a", 0.0161, 0.8909, 0.855], ["O", "2a", 0.1885, 0.3497, 0.9567], ["O", "2a", 0.2038, 0.6986, 0.8655], ["O", "2a", 0.2233, 0.5185, 0.551], ["O", "2a", 0.2439, 0.848, 0.4499], ["O", "2a", 0.2551, 0.9883, 0.0461], ["O", "2a", 0.2916, 0.1963, 0.3427], ["O", "2a", 0.4939, 0.1125, 0.7319]]}}, "measured": ["Measured at 293 K: a = 5.178 Å, b = 8.409 Å, c = 7.241 Å and β = 99.35° (Nguyen et al., Inorganic Chemistry, 2011; COD 4325287). The relaxed volume is 0.6% larger. In the measured cell, the relaxed fractional coordinates put every atom within 0.07 Å of its measured place."], "notes_on_the_results": {"notes": ["Relaxed Zn₂MoO₄(TeO₃): space group P2_1, 22 atoms in the primitive cell, 14.23 Å³ per atom, 4.95 g/cm³", "Neighbours: Zn1 has 6 O at 2.04 to 2.20 Å [ZnO₆ octahedron, angles 74 to 107°]. Zn2 has 4 O (1 at 1.94, 1 at 1.96 and 2 at 1.99 Å) [ZnO₄ tetrahedron, angles 96 to 124°]. Mo has 4 O (2 at 1.77, 1 at 1.78 and 1 at 1.80 Å) [MoO₄ tetrahedron, angles 105 to 112°]. Te has 3 O (2 at 1.91 and 1 at 1.92 Å) [TeO₃ trigonal pyramid]. O1, O2 and O5 have 1 Te at 1.91 to 1.92 Å and 2 Zn at 1.94 to 2.16 Å. O3, O4, O6 and O7 have 1 Mo at 1.77 to 1.80 Å and 1 Zn at 1.99 to 2.20 Å (Mo–O–Zn 120 to 146°). The shortest Zn–Mo distance is 3.48 Å and Zn–Zn 3.57 Å.", "Formation energy: −1.453 eV per atom, from hcp Zn (space group P6_3/mmc), bcc Mo (space group Im-3m), trigonal Te (space group P3_121) and O₂ molecules.", "D3's coefficients for Mo aren't steady in this crystal. As its lengths go from 85% to 102%, their change moves D3's energy by 49 meV per atom, by the program s-dftd3. In our tests of HSE06+D3, crystals in which it moved by over 8 meV per atom typically came out 2% larger in volume than in r²SCAN+rVV10, and others 3% smaller. So this cell and its energy may be false.", "Magnetism: no moments survive from a start with parallel spins.", "Band gap (revPBE+D3): 3.37 eV, indirect, from a point near k = (0, 0.31, 0) to Γ. At their nearest, the two edges' k-points lie 0.23 Å⁻¹ apart. The least direct gap is 3.43 eV, at a point near k = (0.01, 0.17, −0.05). Here k is in the reciprocal axes of the conventional cell."], "on_the_method": {"caveats": ["D3's coefficients for Mo aren't steady in this crystal. As its lengths go from 85% to 102%, their change moves D3's energy by 49 meV per atom, by the program s-dftd3. In our tests of HSE06+D3, crystals in which it moved by over 8 meV per atom typically came out 2% larger in volume than in r²SCAN+rVV10, and others 3% smaller. So this cell and its energy may be false.", "D3's coefficients change steeply with this crystal's size, which may have given it a false cell, energy, modulus or magnetic order."]}}, "run_times": {"this_calculation": ["The learned potential PET-MAD, first guess at the structure, which DFT may not use (22 atoms): 12 s on 4 vCPUs (AMD EPYC).", "revPBE+D3 single point, 2 runs (22 atoms): 60 s (36 k-points, spin-polarised) and 78 s (120 k-points) on 4 vCPUs (Intel Xeon).", "revPBE+D3 relaxation (22 atoms, 36 k-points, 7 steps): 20 s on 16 vCPUs (Intel Xeon).", "revPBE+D3 single point with band energies (22 atoms, 36 k-points, bands at 95 k-points): 18 s on 16 vCPUs (Intel Xeon).", "revPBE+D3 single point with band energies, 2 runs (22 atoms, 36 k-points): 36 s (bands at 8 k-points) and 55 s (bands at 25 k-points) on 4 vCPUs (Intel Xeon).", "s-dftd3, D3 dispersion energies at several volumes (22 atoms): 1 s on 4 vCPUs (AMD EPYC).", "Together these used 26 vCPU-minutes."]}}